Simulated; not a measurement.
{"material": "amorphous Al₀.₇Be₀.₃O₁.₁₆N₀.₁₃ on GaN", "family": "amorphous insulators on GaN and silicon carbide", "design": {"channel": "GaN", "host": "Al", "guest": "Be", "share": 0.3, "nitrogen": 0.1}, "what": "one periodic stack of amorphous Al₀.₇Be₀.₃O₁.₁₆N₀.₁₃ and GaN(0001), with two interfaces", "formula": "Al42Be18Ga120H18N128O78", "method": "Quenched from the melt with the learned potential PET-MAD, and partly relaxed in r²SCAN with the channel's inner planes held. The barriers use this stack's line-up, HSE06 edges for the channel, and dielectric-dependent PBE0 edges for the vibrating glass. The channel is two mirrored halves, whose backs are capped with hydrogen and face each other across a gap.", "check_against_measurements": {"summary": "Barriers for holes were compared with 18 photoemission values from three groups, mostly of simple oxides on GaN. A change of insulator within one group's values was 0.63 eV off, against 1.03 eV for predicting no change, but among the metal oxides alone it was hardly better than predicting no change. Barriers for electrons failed the same check (1.6 eV off, no better than no change), and oxynitrides, the interface's own dipole and the other properties are unchecked.", "properties": {"barrier for holes": {"bar": "missed, with an error in a change of 0.63 eV, where 0.5 was allowed and predicting no change gives 1.03", "least_change_taken_as_resolved": "0.65 eV"}}, "failed": {"barrier for electrons": "an error in a change of 1.63 eV, against a bar of 0.50 and 1.60 for predicting no change"}}, "known_limit": "Against 12 measured cases on GaN and SiC, ten of this method's conduction edges were within about 0.8 eV, as often high as low. MgO's was about 3 eV too low, and that of an oxide of Al and Ti 1.5 eV too high. So a change in the barrier for electrons between insulators was no better than predicting none.", "caveats": ["By our own rule, a cell is partly crystallised if its cations' strongest Bragg peak is over half a perfect crystal's. Glassy ones have 0.15 to 0.4 of it, and some lie between.", "The hybrid's gaps of these glasses can miss those of real films by about 2 eV either way. Silica's is 9.9 eV against a measured 8.9 (Afanas'ev and Stesmans, 2000), and MgO's barriers on GaN are 2.3 eV for holes and 0.1 for electrons, against a measured 1.2 and 2.8 (Supardan and colleagues, 2019)."], "against_photoemission": "This very pair wasn't compared. In the check's Al₂O₃ on GaN, the insulator's conduction edge over the channel's valence edge is 0.13 eV above the median of 3 series of measurements (whose values span 0.8 eV), and the barrier for holes is within 0.1 eV of the median of 2 series of measurements (whose values span 0.8 eV). Nitrogen moves the valence edge, and this design may miss by another amount.", "quench_ps": 13.8, "partly_crystallised": false, "strongest_bragg_peak_of_the_cations": 0.162, "barriers_ev": {"electrons": 2.68, "holes": 0.621}, "r2scan_gap_at_one_k_point_ev": 1.41, "largest_force_left_ev_angstrom": 0.116, "structure_from_learned_potential": {"lattice_angstrom": [[9.567, 5.524, 0.0], [-9.567, 5.524, 0.0], [0.0, 0.0, 45.112]], "sites_fractional": [["Ga", 0.9976, 0.4917, 0.6182], ["Ga", 0.1677, 0.83, 0.621], ["Ga", 0.0108, 0.0026, 0.6222], ["Ga", 0.1669, 0.3281, 0.6205], ["Ga", 0.3329, 0.6623, 0.6223], ["Ga", 0.3432, 0.1627, 0.6235], ["Ga", 0.4968, 0.4957, 0.623], ["Ga", 0.6719, 0.8359, 0.6247], ["Ga", 0.501, 0.9962, 0.6207], ["Ga", 0.6716, 0.3393, 0.6217], ["Ga", 0.8396, 0.6646, 0.6231], ["Ga", 0.8326, 0.1633, 0.6194], ["N", 0.167, 0.6623, 0.6077], ["N", 0.3346, 0.9955, 0.6074], ["N", 0.1772, 0.1654, 0.6076], ["N", 0.3345, 0.4987, 0.6076], ["N", 0.5026, 0.828, 0.6084], ["N", 0.5018, 0.3336, 0.6078], ["N", 0.6688, 0.6653, 0.6113], ["N", 0.8393, 0.9975, 0.6081], ["N", 0.6665, 0.1684, 0.6078], ["N", 0.8356, 0.5017, 0.606], ["N", 0.0016, 0.8326, 0.6078], ["N", 0.0006, 0.3267, 0.6053], ["Ga", 0.1673, 0.6665, 0.5641], ["Ga", 0.3334, 0.0001, 0.5642], ["Ga", 0.1684, 0.1662, 0.5645], ["Ga", 0.3337, 0.5, 0.5644], ["Ga", 0.5005, 0.8321, 0.5648], ["Ga", 0.4997, 0.3332, 0.5647], ["Ga", 0.667, 0.6666, 0.5658], ["Ga", 0.8343, 0.999, 0.5646], ["Ga", 0.6666, 0.1676, 0.5642], ["Ga", 0.833, 0.5004, 0.5636], ["Ga", 0.9999, 0.8332, 0.5645], ["Ga", 0.0002, 0.3323, 0.5631], ["N", 0.0, 0.5, 0.5502], ["N", 0.1667, 0.8333, 0.5502], ["N", 0.0, 0.0, 0.5502], ["N", 0.1667, 0.3333, 0.5502], ["N", 0.3333, 0.6667, 0.5502], ["N", 0.3333, 0.1667, 0.5502], ["N", 0.5, 0.5, 0.5502], ["N", 0.6667, 0.8333, 0.5502], ["N", 0.5, 0.0, 0.5502], ["N", 0.6667, 0.3333, 0.5502], ["N", 0.8333, 0.6667, 0.5502], ["N", 0.8333, 0.1667, 0.5502], ["Ga", 0.0, 0.5, 0.5068], ["Ga", 0.1667, 0.8333, 0.5068], ["Ga", 0.0, 0.0, 0.5068], ["Ga", 0.1667, 0.3333, 0.5068], ["Ga", 0.3333, 0.6667, 0.5068], ["Ga", 0.3333, 0.1667, 0.5068], ["Ga", 0.5, 0.5, 0.5068], ["Ga", 0.6667, 0.8333, 0.5068], ["Ga", 0.5, 0.0, 0.5068], ["Ga", 0.6667, 0.3333, 0.5068], ["Ga", 0.8333, 0.6667, 0.5068], ["Ga", 0.8333, 0.1667, 0.5068], ["N", 0.1667, 0.6667, 0.4926], ["N", 0.3333, 1.0, 0.4926], ["N", 0.1667, 0.1667, 0.4926], ["N", 0.3333, 0.5, 0.4926], ["N", 0.5, 0.8333, 0.4926], ["N", 0.5, 0.3333, 0.4926], ["N", 0.6667, 0.6667, 0.4926], ["N", 0.8333, 1.0, 0.4926], ["N", 0.6667, 0.1667, 0.4926], ["N", 0.8333, 0.5, 0.4926], ["N", 0.0, 0.8333, 0.4926], ["N", 1.0, 0.3333, 0.4926], ["Ga", 0.1667, 0.6667, 0.4492], ["Ga", 0.3333, 1.0, 0.4492], ["Ga", 0.1667, 0.1667, 0.4492], ["Ga", 0.3333, 0.5, 0.4492], ["Ga", 0.5, 0.8333, 0.4492], ["Ga", 0.5, 0.3333, 0.4492], ["Ga", 0.6667, 0.6667, 0.4492], ["Ga", 0.8333, 1.0, 0.4492], ["Ga", 0.6667, 0.1667, 0.4492], ["Ga", 0.8333, 0.5, 0.4492], ["Ga", 0.0, 0.8333, 0.4492], ["Ga", 1.0, 0.3333, 0.4492], ["N", 0.0, 0.5, 0.4351], ["N", 0.1667, 0.8333, 0.4351], ["N", 0.0, 0.0, 0.4351], ["N", 0.1667, 0.3333, 0.4351], ["N", 0.3333, 0.6667, 0.4351], ["N", 0.3333, 0.1667, 0.4351], ["N", 0.5, 0.5, 0.4351], ["N", 0.6667, 0.8333, 0.4351], ["N", 0.5, 0.0, 0.4351], ["N", 0.6667, 0.3333, 0.4351], ["N", 0.8333, 0.6667, 0.4351], ["N", 0.8333, 0.1667, 0.4351], ["Ga", 0.0, 0.5, 0.3917], ["Ga", 0.1667, 0.8333, 0.3917], ["Ga", 0.0, 0.0, 0.3917], ["Ga", 0.1667, 0.3333, 0.3917], ["Ga", 0.3333, 0.6667, 0.3917], ["Ga", 0.3333, 0.1667, 0.3917], ["Ga", 0.5, 0.5, 0.3917], ["Ga", 0.6667, 0.8333, 0.3917], ["Ga", 0.5, 0.0, 0.3917], ["Ga", 0.6667, 0.3333, 0.3917], ["Ga", 0.8333, 0.6667, 0.3917], ["Ga", 0.8333, 0.1667, 0.3917], ["N", 0.1667, 0.6667, 0.3775], ["N", 0.3333, 1.0, 0.3775], ["N", 0.1667, 0.1667, 0.3775], ["N", 0.3333, 0.5, 0.3775], ["N", 0.5, 0.8333, 0.3775], ["N", 0.5, 0.3333, 0.3775], ["N", 0.6667, 0.6667, 0.3775], ["N", 0.8333, 1.0, 0.3775], ["N", 0.6667, 0.1667, 0.3775], ["N", 0.8333, 0.5, 0.3775], ["N", 0.0, 0.8333, 0.3775], ["N", 1.0, 0.3333, 0.3775], ["H", 0.3333, 1.0, 0.3549], ["H", 0.1667, 0.1667, 0.3549], ["H", 0.3333, 0.5, 0.3549], ["H", 0.5, 0.8333, 0.3549], ["H", 0.6667, 0.6667, 0.3549], ["H", 0.6667, 0.1667, 0.3549], ["H", 0.8333, 0.5, 0.3549], ["H", 0.0, 0.8333, 0.3549], ["H", 1.0, 0.3333, 0.3549], ["Ga", 0.0019, 0.5052, 0.9993], ["Ga", 0.1638, 0.8392, 0.001], ["Ga", 0.9925, 0.9958, 0.0002], ["Ga", 0.1689, 0.333, 0.0003], ["Ga", 0.3324, 0.6667, 0.0007], ["Ga", 0.3349, 0.1721, 0.0037], ["Ga", 0.5003, 0.502, 0.0034], ["Ga", 0.6657, 0.8314, 0.9999], ["Ga", 0.499, 0.0035, 0.0001], ["Ga", 0.6722, 0.3421, 0.9997], ["Ga", 0.8375, 0.6693, 0.0022], ["Ga", 0.8272, 0.1631, 0.0], ["N", 0.1683, 0.6721, 0.0135], ["N", 0.3346, 0.0028, 0.0148], ["N", 0.1617, 0.1633, 0.0143], ["N", 0.3308, 0.5006, 0.0156], ["N", 0.4994, 0.8358, 0.0132], ["N", 0.5045, 0.3374, 0.0154], ["N", 0.6687, 0.6684, 0.0148], ["N", 0.8291, 0.9994, 0.0147], ["N", 0.6648, 0.1706, 0.0136], ["N", 0.8376, 0.5021, 0.0155], ["N", 0.0005, 0.8375, 0.0162], ["N", 0.9988, 0.3331, 0.0118], ["Ga", 0.1666, 0.6673, 0.0574], ["Ga", 0.3336, 0.9997, 0.0581], ["Ga", 0.1651, 0.1656, 0.0578], ["Ga", 0.3326, 0.4999, 0.0583], ["Ga", 0.5002, 0.8338, 0.0573], ["Ga", 0.5017, 0.3341, 0.0584], ["Ga", 0.6677, 0.6675, 0.0581], ["Ga", 0.833, 0.9998, 0.0577], ["Ga", 0.6665, 0.1675, 0.0573], ["Ga", 0.8341, 0.5001, 0.058], ["Ga", 0.0003, 0.8342, 0.0585], ["Ga", 0.9997, 0.3334, 0.0568], ["N", 0.0, 0.5, 0.0718], ["N", 0.1667, 0.8333, 0.0718], ["N", 0.0, 0.0, 0.0718], ["N", 0.1667, 0.3333, 0.0718], ["N", 0.3333, 0.6667, 0.0718], ["N", 0.3333, 0.1667, 0.0718], ["N", 0.5, 0.5, 0.0718], ["N", 0.6667, 0.8333, 0.0718], ["N", 0.5, 0.0, 0.0718], ["N", 0.6667, 0.3333, 0.0718], ["N", 0.8333, 0.6667, 0.0718], ["N", 0.8333, 0.1667, 0.0718], ["Ga", 0.0, 0.5, 0.1151], ["Ga", 0.1667, 0.8333, 0.1151], ["Ga", 0.0, 0.0, 0.1151], ["Ga", 0.1667, 0.3333, 0.1151], ["Ga", 0.3333, 0.6667, 0.1151], ["Ga", 0.3333, 0.1667, 0.1151], ["Ga", 0.5, 0.5, 0.1151], ["Ga", 0.6667, 0.8333, 0.1151], ["Ga", 0.5, 0.0, 0.1151], ["Ga", 0.6667, 0.3333, 0.1151], ["Ga", 0.8333, 0.6667, 0.1151], ["Ga", 0.8333, 0.1667, 0.1151], ["N", 0.1667, 0.6667, 0.1293], ["N", 0.3333, 1.0, 0.1293], ["N", 0.1667, 0.1667, 0.1293], ["N", 0.3333, 0.5, 0.1293], ["N", 0.5, 0.8333, 0.1293], ["N", 0.5, 0.3333, 0.1293], ["N", 0.6667, 0.6667, 0.1293], ["N", 0.8333, 1.0, 0.1293], ["N", 0.6667, 0.1667, 0.1293], ["N", 0.8333, 0.5, 0.1293], ["N", 0.0, 0.8333, 0.1293], ["N", 1.0, 0.3333, 0.1293], ["Ga", 0.1667, 0.6667, 0.1727], ["Ga", 0.3333, 1.0, 0.1727], ["Ga", 0.1667, 0.1667, 0.1727], ["Ga", 0.3333, 0.5, 0.1727], ["Ga", 0.5, 0.8333, 0.1727], ["Ga", 0.5, 0.3333, 0.1727], ["Ga", 0.6667, 0.6667, 0.1727], ["Ga", 0.8333, 1.0, 0.1727], ["Ga", 0.6667, 0.1667, 0.1727], ["Ga", 0.8333, 0.5, 0.1727], ["Ga", 0.0, 0.8333, 0.1727], ["Ga", 1.0, 0.3333, 0.1727], ["N", 0.0, 0.5, 0.1869], ["N", 0.1667, 0.8333, 0.1869], ["N", 0.0, 0.0, 0.1869], ["N", 0.1667, 0.3333, 0.1869], ["N", 0.3333, 0.6667, 0.1869], ["N", 0.3333, 0.1667, 0.1869], ["N", 0.5, 0.5, 0.1869], ["N", 0.6667, 0.8333, 0.1869], ["N", 0.5, 0.0, 0.1869], ["N", 0.6667, 0.3333, 0.1869], ["N", 0.8333, 0.6667, 0.1869], ["N", 0.8333, 0.1667, 0.1869], ["Ga", 0.0, 0.5, 0.2303], ["Ga", 0.1667, 0.8333, 0.2303], ["Ga", 0.0, 0.0, 0.2303], ["Ga", 0.1667, 0.3333, 0.2303], ["Ga", 0.3333, 0.6667, 0.2303], ["Ga", 0.3333, 0.1667, 0.2303], ["Ga", 0.5, 0.5, 0.2303], ["Ga", 0.6667, 0.8333, 0.2303], ["Ga", 0.5, 0.0, 0.2303], ["Ga", 0.6667, 0.3333, 0.2303], ["Ga", 0.8333, 0.6667, 0.2303], ["Ga", 0.8333, 0.1667, 0.2303], ["N", 0.1667, 0.6667, 0.2445], ["N", 0.3333, 1.0, 0.2445], ["N", 0.1667, 0.1667, 0.2445], ["N", 0.3333, 0.5, 0.2445], ["N", 0.5, 0.8333, 0.2445], ["N", 0.5, 0.3333, 0.2445], ["N", 0.6667, 0.6667, 0.2445], ["N", 0.8333, 1.0, 0.2445], ["N", 0.6667, 0.1667, 0.2445], ["N", 0.8333, 0.5, 0.2445], ["N", 0.0, 0.8333, 0.2445], ["N", 1.0, 0.3333, 0.2445], ["H", 0.3333, 1.0, 0.2671], ["H", 0.1667, 0.1667, 0.2671], ["H", 0.3333, 0.5, 0.2671], ["H", 0.5, 0.8333, 0.2671], ["H", 0.6667, 0.6667, 0.2671], ["H", 0.6667, 0.1667, 0.2671], ["H", 0.8333, 0.5, 0.2671], ["H", 0.0, 0.8333, 0.2671], ["H", 1.0, 0.3333, 0.2671], ["O", 0.0106, 0.5099, 0.8632], ["Al", 0.3011, 0.4721, 0.6792], ["Al", 0.4102, 0.3837, 0.8811], ["Al", 0.1569, 0.8534, 0.9042], ["O", 0.1996, 0.321, 0.9603], ["O", 0.1403, 0.2755, 0.762], ["Be", 0.9863, 0.8323, 0.9499], ["Al", 0.6893, 0.305, 0.8088], ["Al", 0.8592, 0.5045, 0.6786], ["O", 0.8253, 0.1571, 0.6609], ["O", 0.073, 0.0147, 0.7519], ["O", 0.2337, 0.2578, 0.813], ["O", 0.403, 0.1696, 0.6635], ["O", 0.5315, 0.3331, 0.7157], ["Al", 0.8323, 0.8156, 0.7913], ["Al", 0.6916, 0.0863, 0.7773], ["Al", 0.6526, 0.8604, 0.7409], ["O", 0.9608, 0.1225, 0.917], ["O", 0.4495, 0.5798, 0.909], ["Al", 0.8434, 0.6858, 0.8966], ["Be", 0.3802, 0.1519, 0.8366], ["O", 0.7155, 0.3081, 0.8545], ["Al", 0.0232, 0.8387, 0.6811], ["N", 0.0047, 0.4986, 0.7652], ["N", 0.9858, 0.2992, 0.714], ["N", 0.9463, 0.9982, 0.8092], ["Be", 0.4078, 0.7211, 0.8397], ["O", 0.7197, 0.3849, 0.9601], ["Al", 0.2531, 0.87, 0.8093], ["Al", 0.576, 0.6654, 0.8816], ["O", 0.6815, 0.6796, 0.809], ["Al", 0.6519, 0.9495, 0.8767], ["Be", 0.1322, 0.168, 0.6768], ["Al", 0.9736, 0.1188, 0.8778], ["O", 0.6733, 0.9732, 0.9148], ["Al", 0.1149, 0.2814, 0.9261], ["Al", 0.9828, 0.4596, 0.7262], ["O", 0.8058, 0.8782, 0.7578], ["O", 0.4821, 0.0236, 0.9573], ["Be", 0.2474, 0.7355, 0.8804], ["O", 0.3328, 0.6462, 0.9589], ["O", 0.8109, 0.4227, 0.7146], ["O", 0.858, 0.3084, 0.812], ["N", 0.6336, 0.2171, 0.7682], ["Al", 0.4259, 0.0365, 0.6899], ["O", 0.1369, 0.4496, 0.8074], ["O", 0.1048, 0.0827, 0.8673], ["Al", 0.8893, 0.3439, 0.85], ["O", 0.2997, 0.6275, 0.664], ["N", 0.8713, 0.1602, 0.7648], ["O", 0.2738, 0.4727, 0.7181], ["Be", 0.1599, 0.5914, 0.787], ["O", 0.7698, 0.4937, 0.808], ["Be", 0.8695, 0.1576, 0.729], ["Al", 0.3777, 0.5814, 0.7481], ["O", 0.815, 0.53, 0.9143], ["Al", 0.0316, 0.6644, 0.8468], ["O", 0.8875, 0.6798, 0.9634], ["Be", 0.412, 0.8339, 0.7795], ["Be", 0.5136, 0.5949, 0.7996], ["O", 0.0603, 0.0115, 0.6629], ["Be", 0.8181, 0.0155, 0.826], ["Al", 0.1251, 0.0825, 0.8275], ["O", 0.1702, 0.8246, 0.6621], ["O", 0.5664, 0.9202, 0.7636], ["O", 0.3794, 0.2195, 0.866], ["Al", 0.9807, 0.3066, 0.674], ["O", 0.8772, 0.8407, 0.7024], ["O", 0.2764, 0.0296, 0.9098], ["O", 0.3068, 0.6722, 0.7688], ["O", 0.362, 0.1926, 0.9626], ["O", 0.4494, 0.458, 0.6647], ["O", 0.9061, 0.7293, 0.7701], ["Al", 0.2746, 0.4318, 0.8224], ["O", 0.3366, 0.8502, 0.7069], ["Be", 0.2901, 0.3076, 0.7784], ["O", 0.8936, 0.6703, 0.6633], ["O", 0.2797, 0.6417, 0.864], ["O", 0.5664, 0.0367, 0.8639], ["O", 0.4052, 0.4788, 0.7772], ["Al", 0.3743, 0.3386, 0.9425], ["O", 0.6073, 0.1292, 0.7045], ["N", 0.0914, 0.6953, 0.8089], ["O", 0.2426, 0.0176, 0.8244], ["O", 0.1353, 0.4443, 0.9137], ["Al", 0.3273, 0.0331, 0.9468], ["O", 0.2221, 0.7395, 0.9149], ["O", 0.4832, 0.5004, 0.9627], ["O", 0.0851, 0.8301, 0.7184], ["Al", 0.9375, 0.5988, 0.7848], ["O", 0.9961, 0.2818, 0.866], ["Be", 0.5445, 0.9757, 0.8305], ["O", 0.0604, 0.5891, 0.6989], ["O", 0.9366, 0.9444, 0.9605], ["Al", 0.1752, 0.5906, 0.9371], ["O", 0.6442, 0.8058, 0.9585], ["Al", 0.2195, 0.7155, 0.6839], ["Al", 0.951, 0.8458, 0.7381], ["Al", 0.6617, 0.3729, 0.9227], ["Al", 0.9913, 0.0934, 0.7713], ["Be", 0.7874, 0.8958, 0.6905], ["Al", 0.9863, 0.34, 0.7834], ["Al", 0.1527, 0.4649, 0.8732], ["O", 0.6448, 0.2116, 0.9104], ["Be", 0.1424, 0.3141, 0.7259], ["Al", 0.5131, 0.3443, 0.6787], ["O", 0.9413, 0.4293, 0.6566], ["O", 0.1666, 0.8931, 0.9613], ["Be", 0.6238, 0.1861, 0.8751], ["O", 0.0181, 0.5339, 0.9579], ["O", 0.5495, 0.7855, 0.8625], ["O", 0.4217, 0.6017, 0.823], ["O", 0.5371, 0.6933, 0.7321], ["Al", 0.4406, 0.1315, 0.7771], ["O", 0.689, 0.8791, 0.6649], ["O", 0.6805, 0.4022, 0.661], ["Al", 0.6416, 0.0891, 0.9362], ["O", 0.3281, 0.9418, 0.7725], ["Be", 0.2487, 0.8945, 0.7272], ["O", 0.8165, 0.0084, 0.8607], ["O", 0.3442, 0.2106, 0.7659], ["O", 0.7561, 0.9989, 0.7127], ["O", 0.183, 0.207, 0.7085], ["O", 0.3252, 0.0542, 0.7189], ["O", 0.5771, 0.5221, 0.8621], ["Al", 0.2389, 0.1315, 0.7347], ["Al", 0.6469, 0.2794, 0.7278], ["N", 0.1451, 0.3143, 0.6617], ["O", 0.2738, 0.4062, 0.8622], ["Be", 0.8722, 0.5426, 0.9486], ["O", 0.1632, 0.8035, 0.8678], ["O", 0.5077, 0.9836, 0.6609], ["O", 0.8708, 0.6657, 0.8573], ["O", 0.778, 0.1051, 0.9606], ["Be", 0.2482, 0.1356, 0.8877], ["Al", 0.7148, 0.5754, 0.835], ["Al", 0.8067, 0.9695, 0.9397], ["N", 0.4046, 0.8494, 0.8182], ["Al", 0.4917, 0.6491, 0.9446], ["O", 0.2559, 0.2663, 0.91], ["O", 0.7345, 0.7554, 0.9007], ["O", 0.6922, 0.029, 0.8149], ["Al", 0.6698, 0.0345, 0.6804], ["O", 0.5079, 0.3714, 0.9151], ["O", 0.9934, 0.8137, 0.9149], ["O", 0.502, 0.196, 0.8151]]}, "structure_after_r2scan": {"lattice_angstrom": [[9.567, 5.524, 0.0], [-9.567, 5.524, 0.0], [0.0, 0.0, 45.112]], "sites_fractional": [["Ga", 0.9959, 0.4911, 0.6183], ["Ga", 0.1666, 0.8299, 0.6214], ["Ga", 0.0096, 0.0021, 0.6222], ["Ga", 0.1652, 0.328, 0.6204], ["Ga", 0.3315, 0.6625, 0.6226], ["Ga", 0.3422, 0.1629, 0.6235], ["Ga", 0.4955, 0.4956, 0.623], ["Ga", 0.6704, 0.8356, 0.6245], ["Ga", 0.4992, 0.9961, 0.6209], ["Ga", 0.6705, 0.3397, 0.6218], ["Ga", 0.8388, 0.6646, 0.6231], ["Ga", 0.831, 0.1628, 0.6195], ["N", 0.1657, 0.6622, 0.6078], ["N", 0.3332, 0.9955, 0.6074], ["N", 0.1761, 0.1654, 0.6076], ["N", 0.3334, 0.4991, 0.6076], ["N", 0.5011, 0.8281, 0.6083], ["N", 0.5008, 0.3338, 0.6077], ["N", 0.6678, 0.665, 0.6112], ["N", 0.8383, 0.9975, 0.608], ["N", 0.665, 0.1682, 0.6078], ["N", 0.8346, 0.5017, 0.6059], ["N", 0.0011, 0.8324, 0.6078], ["N", 0.9987, 0.3263, 0.6052], ["Ga", 0.1671, 0.6665, 0.5644], ["Ga", 0.3332, 0.0001, 0.5645], ["Ga", 0.1684, 0.1663, 0.5647], ["Ga", 0.3336, 0.5002, 0.5645], ["Ga", 0.5003, 0.8321, 0.5649], ["Ga", 0.4996, 0.3333, 0.5648], ["Ga", 0.6669, 0.6665, 0.5659], ["Ga", 0.8343, 0.9991, 0.5647], ["Ga", 0.6663, 0.1676, 0.5644], ["Ga", 0.8329, 0.5005, 0.5637], ["Ga", 0.9998, 0.8332, 0.5647], ["Ga", 0.0, 0.3322, 0.5632], ["N", 0.0, 0.5, 0.5502], ["N", 0.1667, 0.8333, 0.5502], ["N", 0.0, 0.0, 0.5502], ["N", 0.1667, 0.3333, 0.5502], ["N", 0.3333, 0.6667, 0.5502], ["N", 0.3333, 0.1667, 0.5502], ["N", 0.5, 0.5, 0.5502], ["N", 0.6667, 0.8333, 0.5502], ["N", 0.5, 0.0, 0.5502], ["N", 0.6667, 0.3333, 0.5502], ["N", 0.8333, 0.6667, 0.5502], ["N", 0.8333, 0.1667, 0.5502], ["Ga", 0.0, 0.5, 0.5068], ["Ga", 0.1667, 0.8333, 0.5068], ["Ga", 0.0, 0.0, 0.5068], ["Ga", 0.1667, 0.3333, 0.5068], ["Ga", 0.3333, 0.6667, 0.5068], ["Ga", 0.3333, 0.1667, 0.5068], ["Ga", 0.5, 0.5, 0.5068], ["Ga", 0.6667, 0.8333, 0.5068], ["Ga", 0.5, 0.0, 0.5068], ["Ga", 0.6667, 0.3333, 0.5068], ["Ga", 0.8333, 0.6667, 0.5068], ["Ga", 0.8333, 0.1667, 0.5068], ["N", 0.1667, 0.6667, 0.4926], ["N", 0.3333, 1.0, 0.4926], ["N", 0.1667, 0.1667, 0.4926], ["N", 0.3333, 0.5, 0.4926], ["N", 0.5, 0.8333, 0.4926], ["N", 0.5, 0.3333, 0.4926], ["N", 0.6667, 0.6667, 0.4926], ["N", 0.8333, 1.0, 0.4926], ["N", 0.6667, 0.1667, 0.4926], ["N", 0.8333, 0.5, 0.4926], ["N", 0.0, 0.8333, 0.4926], ["N", 1.0, 0.3333, 0.4926], ["Ga", 0.1667, 0.6667, 0.4492], ["Ga", 0.3333, 1.0, 0.4492], ["Ga", 0.1667, 0.1667, 0.4492], ["Ga", 0.3333, 0.5, 0.4492], ["Ga", 0.5, 0.8333, 0.4492], ["Ga", 0.5, 0.3333, 0.4492], ["Ga", 0.6667, 0.6667, 0.4492], ["Ga", 0.8333, 1.0, 0.4492], ["Ga", 0.6667, 0.1667, 0.4492], ["Ga", 0.8333, 0.5, 0.4492], ["Ga", 0.0, 0.8333, 0.4492], ["Ga", 1.0, 0.3333, 0.4492], ["N", 0.0, 0.5, 0.4351], ["N", 0.1667, 0.8333, 0.4351], ["N", 0.0, 0.0, 0.4351], ["N", 0.1667, 0.3333, 0.4351], ["N", 0.3333, 0.6667, 0.4351], ["N", 0.3333, 0.1667, 0.4351], ["N", 0.5, 0.5, 0.4351], ["N", 0.6667, 0.8333, 0.4351], ["N", 0.5, 0.0, 0.4351], ["N", 0.6667, 0.3333, 0.4351], ["N", 0.8333, 0.6667, 0.4351], ["N", 0.8333, 0.1667, 0.4351], ["Ga", 0.0, 0.5, 0.3917], ["Ga", 0.1667, 0.8333, 0.3917], ["Ga", 0.0, 0.0, 0.3917], ["Ga", 0.1667, 0.3333, 0.3917], ["Ga", 0.3333, 0.6667, 0.3917], ["Ga", 0.3333, 0.1667, 0.3917], ["Ga", 0.5, 0.5, 0.3917], ["Ga", 0.6667, 0.8333, 0.3917], ["Ga", 0.5, 0.0, 0.3917], ["Ga", 0.6667, 0.3333, 0.3917], ["Ga", 0.8333, 0.6667, 0.3917], ["Ga", 0.8333, 0.1667, 0.3917], ["N", 0.1667, 0.6667, 0.3775], ["N", 0.3333, 1.0, 0.3775], ["N", 0.1667, 0.1667, 0.3775], ["N", 0.3333, 0.5, 0.3775], ["N", 0.5, 0.8333, 0.3775], ["N", 0.5, 0.3333, 0.3775], ["N", 0.6667, 0.6667, 0.3775], ["N", 0.8333, 1.0, 0.3775], ["N", 0.6667, 0.1667, 0.3775], ["N", 0.8333, 0.5, 0.3775], ["N", 0.0, 0.8333, 0.3775], ["N", 1.0, 0.3333, 0.3775], ["H", 0.3333, 1.0, 0.3549], ["H", 0.1667, 0.1667, 0.3549], ["H", 0.3333, 0.5, 0.3549], ["H", 0.5, 0.8333, 0.3549], ["H", 0.6667, 0.6667, 0.3549], ["H", 0.6667, 0.1667, 0.3549], ["H", 0.8333, 0.5, 0.3549], ["H", 0.0, 0.8333, 0.3549], ["H", 1.0, 0.3333, 0.3549], ["Ga", 0.0006, 0.5053, 0.9988], ["Ga", 0.1626, 0.8394, 0.0005], ["Ga", 0.9914, 0.9957, 0.9996], ["Ga", 0.1679, 0.3331, 0.9998], ["Ga", 0.331, 0.6665, 0.0002], ["Ga", 0.3338, 0.1723, 0.003], ["Ga", 0.499, 0.5019, 0.0027], ["Ga", 0.6644, 0.8316, 0.9994], ["Ga", 0.4973, 0.0034, 0.9997], ["Ga", 0.6711, 0.3423, 0.9992], ["Ga", 0.8361, 0.6691, 0.0017], ["Ga", 0.8256, 0.163, 0.9996], ["N", 0.1673, 0.6723, 0.0134], ["N", 0.3335, 0.0033, 0.0147], ["N", 0.161, 0.1636, 0.0141], ["N", 0.3298, 0.5008, 0.0154], ["N", 0.4981, 0.8359, 0.0131], ["N", 0.5034, 0.3375, 0.0151], ["N", 0.6675, 0.6683, 0.0147], ["N", 0.828, 0.9993, 0.0146], ["N", 0.6633, 0.1704, 0.0135], ["N", 0.8368, 0.5022, 0.0154], ["N", 0.9993, 0.8375, 0.016], ["N", 0.9977, 0.3332, 0.0117], ["Ga", 0.1666, 0.6675, 0.0571], ["Ga", 0.3335, 0.9999, 0.0578], ["Ga", 0.1649, 0.1656, 0.0575], ["Ga", 0.3324, 0.5, 0.0581], ["Ga", 0.5, 0.8339, 0.057], ["Ga", 0.5016, 0.3342, 0.0581], ["Ga", 0.6675, 0.6675, 0.0578], ["Ga", 0.8328, 0.9997, 0.0575], ["Ga", 0.6662, 0.1675, 0.0571], ["Ga", 0.8339, 0.5001, 0.0578], ["Ga", 0.0001, 0.8342, 0.0582], ["Ga", 0.9996, 0.3334, 0.0565], ["N", 0.0, 0.5, 0.0718], ["N", 0.1667, 0.8333, 0.0718], ["N", 0.0, 0.0, 0.0718], ["N", 0.1667, 0.3333, 0.0718], ["N", 0.3333, 0.6667, 0.0718], ["N", 0.3333, 0.1667, 0.0718], ["N", 0.5, 0.5, 0.0718], ["N", 0.6667, 0.8333, 0.0718], ["N", 0.5, 0.0, 0.0718], ["N", 0.6667, 0.3333, 0.0718], ["N", 0.8333, 0.6667, 0.0718], ["N", 0.8333, 0.1667, 0.0718], ["Ga", 0.0, 0.5, 0.1151], ["Ga", 0.1667, 0.8333, 0.1151], ["Ga", 0.0, 0.0, 0.1151], ["Ga", 0.1667, 0.3333, 0.1151], ["Ga", 0.3333, 0.6667, 0.1151], ["Ga", 0.3333, 0.1667, 0.1151], ["Ga", 0.5, 0.5, 0.1151], ["Ga", 0.6667, 0.8333, 0.1151], ["Ga", 0.5, 0.0, 0.1151], ["Ga", 0.6667, 0.3333, 0.1151], ["Ga", 0.8333, 0.6667, 0.1151], ["Ga", 0.8333, 0.1667, 0.1151], ["N", 0.1667, 0.6667, 0.1293], ["N", 0.3333, 1.0, 0.1293], ["N", 0.1667, 0.1667, 0.1293], ["N", 0.3333, 0.5, 0.1293], ["N", 0.5, 0.8333, 0.1293], ["N", 0.5, 0.3333, 0.1293], ["N", 0.6667, 0.6667, 0.1293], ["N", 0.8333, 1.0, 0.1293], ["N", 0.6667, 0.1667, 0.1293], ["N", 0.8333, 0.5, 0.1293], ["N", 0.0, 0.8333, 0.1293], ["N", 1.0, 0.3333, 0.1293], ["Ga", 0.1667, 0.6667, 0.1727], ["Ga", 0.3333, 1.0, 0.1727], ["Ga", 0.1667, 0.1667, 0.1727], ["Ga", 0.3333, 0.5, 0.1727], ["Ga", 0.5, 0.8333, 0.1727], ["Ga", 0.5, 0.3333, 0.1727], ["Ga", 0.6667, 0.6667, 0.1727], ["Ga", 0.8333, 1.0, 0.1727], ["Ga", 0.6667, 0.1667, 0.1727], ["Ga", 0.8333, 0.5, 0.1727], ["Ga", 0.0, 0.8333, 0.1727], ["Ga", 1.0, 0.3333, 0.1727], ["N", 0.0, 0.5, 0.1869], ["N", 0.1667, 0.8333, 0.1869], ["N", 0.0, 0.0, 0.1869], ["N", 0.1667, 0.3333, 0.1869], ["N", 0.3333, 0.6667, 0.1869], ["N", 0.3333, 0.1667, 0.1869], ["N", 0.5, 0.5, 0.1869], ["N", 0.6667, 0.8333, 0.1869], ["N", 0.5, 0.0, 0.1869], ["N", 0.6667, 0.3333, 0.1869], ["N", 0.8333, 0.6667, 0.1869], ["N", 0.8333, 0.1667, 0.1869], ["Ga", 0.0, 0.5, 0.2303], ["Ga", 0.1667, 0.8333, 0.2303], ["Ga", 0.0, 0.0, 0.2303], ["Ga", 0.1667, 0.3333, 0.2303], ["Ga", 0.3333, 0.6667, 0.2303], ["Ga", 0.3333, 0.1667, 0.2303], ["Ga", 0.5, 0.5, 0.2303], ["Ga", 0.6667, 0.8333, 0.2303], ["Ga", 0.5, 0.0, 0.2303], ["Ga", 0.6667, 0.3333, 0.2303], ["Ga", 0.8333, 0.6667, 0.2303], ["Ga", 0.8333, 0.1667, 0.2303], ["N", 0.1667, 0.6667, 0.2445], ["N", 0.3333, 1.0, 0.2445], ["N", 0.1667, 0.1667, 0.2445], ["N", 0.3333, 0.5, 0.2445], ["N", 0.5, 0.8333, 0.2445], ["N", 0.5, 0.3333, 0.2445], ["N", 0.6667, 0.6667, 0.2445], ["N", 0.8333, 1.0, 0.2445], ["N", 0.6667, 0.1667, 0.2445], ["N", 0.8333, 0.5, 0.2445], ["N", 0.0, 0.8333, 0.2445], ["N", 1.0, 0.3333, 0.2445], ["H", 0.3333, 1.0, 0.2671], ["H", 0.1667, 0.1667, 0.2671], ["H", 0.3333, 0.5, 0.2671], ["H", 0.5, 0.8333, 0.2671], ["H", 0.6667, 0.6667, 0.2671], ["H", 0.6667, 0.1667, 0.2671], ["H", 0.8333, 0.5, 0.2671], ["H", 0.0, 0.8333, 0.2671], ["H", 1.0, 0.3333, 0.2671], ["O", 0.0055, 0.5091, 0.8627], ["Al", 0.2977, 0.4719, 0.6793], ["Al", 0.405, 0.3812, 0.8801], ["Al", 0.1522, 0.853, 0.9036], ["O", 0.1961, 0.3214, 0.9598], ["O", 0.1377, 0.273, 0.7614], ["Be", 0.9825, 0.8321, 0.9495], ["Al", 0.6828, 0.3026, 0.8083], ["Al", 0.8582, 0.5053, 0.6787], ["O", 0.8212, 0.1552, 0.6608], ["O", 0.066, 0.0132, 0.7515], ["O", 0.2299, 0.2565, 0.8127], ["O", 0.403, 0.1714, 0.6632], ["O", 0.5316, 0.3361, 0.7156], ["Al", 0.8273, 0.8148, 0.7912], ["Al", 0.6854, 0.0843, 0.7773], ["Al", 0.6467, 0.8571, 0.7409], ["O", 0.9571, 0.1224, 0.9167], ["O", 0.4449, 0.5798, 0.9087], ["Al", 0.8392, 0.6848, 0.8961], ["Be", 0.3733, 0.148, 0.8359], ["O", 0.7094, 0.3064, 0.8548], ["Al", 0.0228, 0.8393, 0.6817], ["N", 0.9996, 0.4973, 0.7649], ["N", 0.9811, 0.2974, 0.7139], ["N", 0.9397, 0.9973, 0.809], ["Be", 0.4013, 0.7208, 0.8389], ["O", 0.7174, 0.3858, 0.9598], ["Al", 0.2466, 0.8687, 0.8077], ["Al", 0.5698, 0.6635, 0.881], ["O", 0.676, 0.6789, 0.8089], ["Al", 0.6454, 0.9474, 0.8765], ["Be", 0.13, 0.1676, 0.6766], ["Al", 0.9677, 0.1178, 0.8773], ["O", 0.6697, 0.9726, 0.9147], ["Al", 0.1116, 0.2821, 0.9255], ["Al", 0.9793, 0.4586, 0.7261], ["O", 0.7992, 0.8744, 0.7575], ["O", 0.4785, 0.0232, 0.9571], ["Be", 0.2441, 0.7365, 0.8799], ["O", 0.3302, 0.6464, 0.9586], ["O", 0.808, 0.4216, 0.7142], ["O", 0.8508, 0.3071, 0.812], ["N", 0.6286, 0.2157, 0.7677], ["Al", 0.4219, 0.0355, 0.6902], ["O", 0.1299, 0.4453, 0.807], ["O", 0.0988, 0.0811, 0.8671], ["Al", 0.8831, 0.343, 0.8499], ["O", 0.2973, 0.6284, 0.6641], ["N", 0.866, 0.1589, 0.7648], ["O", 0.2685, 0.4713, 0.7179], ["Be", 0.1546, 0.5885, 0.7868], ["O", 0.7633, 0.4914, 0.8077], ["Be", 0.8651, 0.1569, 0.7291], ["Al", 0.3737, 0.5786, 0.7478], ["O", 0.8122, 0.5299, 0.9141], ["Al", 0.0275, 0.6635, 0.8462], ["O", 0.8844, 0.6799, 0.963], ["Be", 0.41, 0.8251, 0.7801], ["Be", 0.5084, 0.5933, 0.7995], ["O", 0.0592, 0.0112, 0.6627], ["Be", 0.8108, 0.0143, 0.8259], ["Al", 0.119, 0.0815, 0.8271], ["O", 0.1703, 0.8258, 0.6624], ["O", 0.5614, 0.917, 0.7636], ["O", 0.3732, 0.2168, 0.8654], ["Al", 0.9764, 0.305, 0.6741], ["O", 0.8746, 0.8393, 0.7021], ["O", 0.2716, 0.029, 0.9094], ["O", 0.3027, 0.6679, 0.7687], ["O", 0.3595, 0.1934, 0.9619], ["O", 0.4455, 0.4574, 0.6644], ["O", 0.9009, 0.7278, 0.7702], ["Al", 0.2688, 0.4302, 0.8221], ["O", 0.3354, 0.8519, 0.7077], ["Be", 0.2862, 0.3066, 0.778], ["O", 0.8947, 0.6715, 0.663], ["O", 0.2741, 0.6412, 0.8636], ["O", 0.5586, 0.0339, 0.8642], ["O", 0.4031, 0.4775, 0.7767], ["Al", 0.3719, 0.3395, 0.9416], ["O", 0.6039, 0.1297, 0.7042], ["N", 0.0871, 0.6934, 0.8083], ["O", 0.2347, 0.0149, 0.8235], ["O", 0.1316, 0.4448, 0.9133], ["Al", 0.3239, 0.0335, 0.9462], ["O", 0.2194, 0.7408, 0.9146], ["O", 0.4798, 0.5003, 0.9622], ["O", 0.0832, 0.83, 0.7189], ["Al", 0.9327, 0.5973, 0.7846], ["O", 0.9909, 0.2809, 0.8657], ["Be", 0.5368, 0.976, 0.8303], ["O", 0.0576, 0.5877, 0.6986], ["O", 0.934, 0.9447, 0.9602], ["Al", 0.1731, 0.5914, 0.9364], ["O", 0.6418, 0.8058, 0.9583], ["Al", 0.2182, 0.7169, 0.6849], ["Al", 0.946, 0.8433, 0.7381], ["Al", 0.6583, 0.3725, 0.9222], ["Al", 0.9873, 0.094, 0.7713], ["Be", 0.7822, 0.8928, 0.6906], ["Al", 0.9781, 0.3387, 0.7835], ["Al", 0.1476, 0.4645, 0.8726], ["O", 0.6393, 0.21, 0.9104], ["Be", 0.1377, 0.3122, 0.726], ["Al", 0.5116, 0.3459, 0.6788], ["O", 0.9366, 0.4272, 0.6563], ["O", 0.1642, 0.895, 0.9612], ["Be", 0.6174, 0.184, 0.875], ["O", 0.0161, 0.5348, 0.9576], ["O", 0.5437, 0.7839, 0.8621], ["O", 0.4147, 0.6014, 0.8222], ["O", 0.5316, 0.6912, 0.7312], ["Al", 0.435, 0.1294, 0.7763], ["O", 0.6862, 0.8776, 0.6645], ["O", 0.6786, 0.4052, 0.6606], ["Al", 0.6381, 0.0883, 0.9359], ["O", 0.3175, 0.9407, 0.7706], ["Be", 0.2505, 0.8981, 0.7294], ["O", 0.8101, 0.0075, 0.8606], ["O", 0.3401, 0.2097, 0.7654], ["O", 0.7497, 0.9952, 0.7126], ["O", 0.1802, 0.2066, 0.7081], ["O", 0.321, 0.0556, 0.7184], ["O", 0.5702, 0.5201, 0.8612], ["Al", 0.232, 0.1295, 0.7348], ["Al", 0.6439, 0.2795, 0.7277], ["N", 0.1418, 0.3142, 0.6615], ["O", 0.2696, 0.4063, 0.8618], ["Be", 0.8694, 0.5426, 0.9482], ["O", 0.1577, 0.8023, 0.8675], ["O", 0.5035, 0.9818, 0.661], ["O", 0.866, 0.6648, 0.8569], ["O", 0.775, 0.1054, 0.9604], ["Be", 0.2423, 0.1339, 0.8871], ["Al", 0.7101, 0.5742, 0.8347], ["Al", 0.8051, 0.9716, 0.9393], ["N", 0.3986, 0.8499, 0.8174], ["Al", 0.4898, 0.6498, 0.9441], ["O", 0.2519, 0.2659, 0.9096], ["O", 0.7285, 0.7517, 0.9], ["O", 0.685, 0.0286, 0.8149], ["Al", 0.6656, 0.0327, 0.6806], ["O", 0.5049, 0.3716, 0.9143], ["O", 0.9889, 0.8132, 0.9146], ["O", 0.496, 0.1911, 0.8147]]}, "definitions": "The barrier for holes is the channel's valence edge less the insulator's, and that for electrons is the insulator's conduction edge less the channel's. By our own rule, the glass's valence edge passes over one filled level for every 20 anions, which in oxides usually puts it 0.2 to 0.7 eV under the highest, and with nitrogen can put it further. Its conduction edge passes over up to as many empty levels that are spread over fewer than ten atoms.", "run_times": ["r²SCAN and HSE06 on the channel's crystal (4 atoms): 11 s on 16 vCPUs (Intel Xeon).", "melt, quench and vibrations of the glass with PET-MAD, 6 runs (137 atoms): 1,790 to 4,891 s each on 4 vCPUs (AMD EPYC, Intel Xeon).", "r²SCAN relaxation of the glass in the DFT code, 6 runs (137 atoms): 186 to 353 s each on 16 vCPUs (Intel Xeon).", "levels of the glass in the DFT code, once with HSE06 and twice with dielectric-dependent PBE0, 6 runs (137 atoms): 240 to 416 s each on 16 vCPUs (Intel Xeon).", "melt and quench of the insulator on the channel with PET-MAD, 10 runs (314 atoms): 966 to 2,227 s each on 16 vCPUs (AMD EPYC, Intel Xeon).", "r²SCAN relaxation of the stack in the DFT code, 10 runs (404 atoms): 318 to 654 s each on 16 vCPUs (Intel Xeon)."]}